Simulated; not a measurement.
{"formula": "UHCl2", "space_group": "P6_3/mmc", "property": "effective masses", "method": {"name": "r²SCAN+rVV10 without spin–orbit coupling or phonons, as the bare bands' conductivity masses, averaged over each edge's carriers at 300 K", "program": "The DFT code and BoltzTraP2 26.3.1"}, "notes": ["A carrier's mass is the harmonic mean over directions.", "The distance to the next band is the least at one k-point, among the states within 0.1 eV of the edge.", "The masses are averaged over magnetic domains.", "The moments are held in their order, which a real crystal may have lost at 300 K. Another order, even of nearly the same energy, can halve or double a heavy mass.", "Values are capped at 50 mₑ. A heavier mass is only rough, and the interpolation's noise can make it far too light.", "In reality an actinide's 5f bands are much changed by spin–orbit coupling and by correlation, which are left out, so the figures for any edge that is made of them are only a rough guide.", "The remaining notes are on the crystal's structure and ground state.", "A partly filled 5f shell has several states in r²SCAN, and a calculation can end in one that is up to 0.1 eV per atom above the lowest, with another gap and another ranking of the magnetic orders.", "The ground state's moments on uranium are the spins alone, without the orbital moments that spin–orbit coupling brings. The real moments on uranium, and their order, may be quite different, or they may vanish.", "r²SCAN puts the filled 5f levels of uranium too high and the empty ones too low, so the real gap may be much wider than r²SCAN's, as it was by 1.5 to 2 eV in our tests of three dioxides.", "With spin–orbit coupling a gap in r²SCAN+rVV10 is usually too narrow, so it needn't be nearer the real one than the gap without.", "r²SCAN+rVV10 can choose the wrong magnetic order, or give one to a crystal that really has none."], "caution": "Some of these results are doubtful; see the notes after them.", "values": {"electron_mass_mₑ": 3.0, "electron_masses_by_direction_mₑ": {"in the ab plane": 2.5, "along c": 5.4}, "electron_density_of_states_mass_mₑ": 2.6, "effective_density_of_conduction_states_at_300_K_per_cm3": 1.1e+20, "distance_to_the_next_conduction_band_of_its_spin_eV": 0.0, "hole_mass_mₑ": 26, "hole_masses_by_direction_mₑ": {"in the ab plane": 18, "along c": "over 50"}, "hole_density_of_states_mass_mₑ": 19, "effective_density_of_valence_states_at_300_K_per_cm3": 2.1e+21, "distance_to_the_next_valence_band_of_its_spin_eV": 0.0}, "structure": {"cell": {"a": 3.915, "c": 12.89}, "sites": [["U", "2b", 0, 0, 0.25], ["H", "2c", "1/3", "2/3", 0.25], ["Cl", "4f", "1/3", "2/3", 0.6113]], "relaxed_in": "r²SCAN+rVV10", "starting_structure": "a calculated one from the Open Quantum Materials Database"}, "ground_state": {"method": "r²SCAN+rVV10", "program": "dft", "energy_above_hull_meV_per_atom": 19, "magnetic_order": "antiferromagnetic"}, "notes_on_the_results": {"notes": ["Holes: 18.3 mₑ in the ab plane and 190 along c, with a harmonic mean of 26.2. Their density-of-states mass, with all bands and valleys, is 19.2 mₑ. At the edge's own wavevector, the next band of its spin lies 0.03 eV lower. Among the states within 0.1 eV of the edge, that vertical distance falls to zero.", "The gap of these bands, 1.24 eV, is well under HSE06's, 2.56, so their edges may be other states than the real ones, or have other shapes.", "The magnetic cell is twice as large as the crystal's primitive cell. That folds the bands, so the next band can be the same one, brought from another wavevector.", "The remaining notes are on the crystal's structure and ground state.", "In its magnetic order, a distortion strains the crystal by up to 0.2% and shifts atoms by up to 0.02 Å, which is averaged out in the structure that is given."], "on_the_method": {"known_error": "We have no test on magnets or on bands as narrow as its electrons' and holes', whose masses depend strongly on the functional, and whose real carriers often hop as small polarons."}}, "run_times": {"this_property": ["r²SCAN+rVV10 single point with band energies, 5 runs (16 atoms, 112 k-points, spin-polarised): from 18 s (bands at 40 k-points) to 1.8 min (bands at 320 k-points) on 16 vCPUs, summing to 4.6 min.", "BoltzTraP2, band interpolation and Boltzmann transport (16 atoms, 28 bands, 134 irreducible k-points): 11 s on 4 vCPUs (AMD EPYC).", "Together these used 74 vCPU-minutes."]}}